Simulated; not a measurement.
{"formula": "SrZnSn(PO4)2", "space_group": "P-1", "property": "band gap", "method": {"name": "HSE06, without phonons or spin–orbit coupling, but for the values that name the coupling", "program": "dft"}, "notes": ["The change that spin–orbit coupling makes to the gap is from HSE06 made self-consistent with it.", "Coordinates of k are in the reciprocal axes of the conventional cell."], "structure": {"cell": {"a": 5.343, "b": 8.291, "c": 9.474, "alpha": 109.89, "beta": 106.34, "gamma": 93.36}, "sites": [["Sr", "2i", 0.1144, 0.2622, 0.5089], ["Zn", "2i", 0.399, 0.6959, 0.8895], ["Sn", "2i", 0.0083, 0.8383, 0.1144], ["P", "2i", 0.1807, 0.5184, 0.245], ["P", "2i", 0.4513, 0.9776, 0.7365], ["O", "2i", 0.0516, 0.6052, 0.9014], ["O", "2i", 0.1328, 0.7083, 0.2697], ["O", "2i", 0.1704, 0.4918, 0.3937], ["O", "2i", 0.2441, 0.0419, 0.6331], ["O", "2i", 0.3048, 0.8215, 0.7501], ["O", "2i", 0.3061, 0.0676, 0.3169], ["O", "2i", 0.4473, 0.4982, 0.2125], ["O", "2i", 0.4055, 0.8735, 0.0958]], "relaxed_in": "r²SCAN", "starting_structure": "a calculated one from the Alexandria database"}, "values": {"band_gap_eV": 4.52, "gap_type": "direct", "valence_top_at": "zone-boundary point k = (0.5, −0.5, 0)", "conduction_bottom_at": "zone-boundary point k = (0.5, −0.5, 0)", "least_direct_gap_eV": 4.52, "band_gap_with_spin_orbit_eV": 4.51, "least_direct_gap_with_spin_orbit_eV": 4.51}, "ground_state": {"method": "r²SCAN", "program": "dft", "energy_above_hull_meV_per_atom": 38, "band_gap_eV": 3.85, "band_gap_with_spin_orbit_eV": 3.84, "magnetic_order": "none"}, "notes_on_the_results": {"notes": ["The valence bands are as high at the zone-boundary point k = (0.5, 0, −0.5), to within 0.01 eV."], "on_the_method": {"known_error": "In our tests on crystals other than halides to which it gave 4 to 6 eV, HSE06 missed 14 measured band gaps by 0.4 eV on average, nearly always too narrow, and 28 edges of absorption by as much, either way."}}, "run_times": {"this_property": ["HSE06 single point with band energies, 2 runs (26 atoms): 20 s (12 k-points, bands at 2 k-points) and 37 s (16 k-points, bands at 5 k-points) on 16 vCPUs (AMD EPYC).", "HSE06+SOC single point with band energies (26 atoms, 12 k-points, bands at 2 k-points): 1.8 min on 32 vCPUs (AMD EPYC).", "Together these used 74 vCPU-minutes."]}}